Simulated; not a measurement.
{"formula": "PdPtCu", "space_group": "I4mm", "property": "plasma frequency and Fermi velocity", "method": {"name": "r²SCAN", "program": "The DFT code and BoltzTraP2 26.3.1", "known_error": "In our tests on 28 metals, its plasma frequencies missed the measured ones by 13% in the median and were mostly too high, most of all in the magnets Fe and FeSn, at 1.7 and 2.6 times the measured."}, "notes": ["BoltzTraP2 interpolated the bands from 1066 irreducible k-points. The sums over the Fermi surface are at 300 K, without spin–orbit coupling. The plasma frequency is Drude's, unscreened. All electrons are taken to have one mean free path λ, which isn't calculated. Correlations that make electrons heavier are left out."], "values": {"plasma_frequency_eV": 6.18, "rms_fermi_velocity_1e5_m_per_s": 4.11, "resistivity_times_mean_free_path_1e-16_ohm_m2": 6.93, "lowest_plasma_frequency_eV": 5.15, "highest_plasma_frequency_eV": 6.63, "resistivity_times_mean_free_path_along_best_axis_1e-16_ohm_m2": 6.06, "resistivity_times_mean_free_path_along_worst_axis_1e-16_ohm_m2": 9.68}, "structure": {"cell": {"a": 2.74, "c": 11.138}, "sites": [["Pd", "2a", 0, 0, 0], ["Pt", "2a", 0, 0, 0.3184], ["Cu", "2a", 0, 0, 0.6592]], "relaxed_in": "r²SCAN", "starting_structure": "a calculated one from the Alexandria database"}, "ground_state": {"method": "r²SCAN", "program": "dft", "energy_above_hull_meV_per_atom": 23, "magnetic_order": "none"}, "notes_on_the_results": {"notes": ["The plasma frequency is 6.63 eV in the ab plane and 5.15 along c, with a root mean square of 6.18. On their own k-mesh, these sums have 1.20 states per eV and atom at the Fermi level.", "The resistivity times λ is 6.06 × 10⁻¹⁶ Ω m² in the ab plane and 9.68 along c, with a harmonic mean of 6.93."]}, "run_times": {"this_property": ["r²SCAN single point with band energies, 5 runs (3 atoms, 1,125 k-points): from 9 s (bands at 161 k-points) to 18 s (bands at 1,066 k-points) on 4 vCPUs (AMD EPYC), summing to 73 s.", "BoltzTraP2, band interpolation and Boltzmann transport, 3 runs (3 atoms, 7 bands): from 13 s (161 irreducible k-points) to 18 s (1,066 irreducible k-points) on 4 vCPUs (AMD EPYC), summing to 47 s.", "Together these used 8.0 vCPU-minutes."]}}